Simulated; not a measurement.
{"series": "Capture at the levels of B_C in 3C-SiC", "what_changes": "the charge", "about": "These values are gathered from the members' own records, and the series may have further members that aren't given here. A pair of members is compared in the methods that have both. The methods disagree on it if two put it in opposite orders, each by more than any stated margin, and it's otherwise too close to tell if one is within that margin. Signs are counted likewise. A percentage is null where the mean size is within the margin. Agreement between methods doesn't show that they're right.", "quantities": [{"quantity": "the level above the valence band, in eV", "methods_and_checks": ["DFT, in supercells of 120 to 224 sites, with the screened hybrid HSE06, r²SCAN with 1/ε∞ of exact exchange (DD-r²SCAN), the middle-range hybrid HISS and plain r²SCAN. Each has its own band edges and its own curves, along the line between the two charges' minima. A small v is a vacancy. HSE06's levels passed their lab check, missing 55 measured ones, mostly in Si, Ge and GaN, by 0.13 eV on average (10% of the gap), while HISS's and r²SCAN's failed it. HSE06's differences within a host missed by 0.14 eV, nearly their own mean size, its only three in oxides were about 0.4 eV too shallow, and no gate oxide or silicon nitride was checked."], "members": [{"member": "(+1/0)", "note": "It's outside the gap in r²SCAN.", "HSE06": 0.17, "DD-r²SCAN": 0.3, "HISS": 0.33, "r²SCAN": -0.01}, {"member": "(0/-1)", "note": "Its own record has further notes.", "HSE06": 0.67, "DD-r²SCAN": 0.82, "HISS": 0.9, "r²SCAN": 0.41}], "agreement": {"margin": 0.03, "all methods": {"on_each_member's_sign": {"disagree": 0}, "on_each_pair's_order": {"disagree": 0}}, "DD-r²SCAN against HSE06": {"on_each_member's_sign": {"agree": 2, "disagree": 0}, "on_each_pair's_order": {"disagree": 0}, "mean_absolute_difference_as_percent_of_the_mean_size": 33.3, "mean_absolute_difference_in_changes_between_members_as_percent_of_their_mean_size": 4.0}, "HISS against HSE06": {"on_each_member's_sign": {"agree": 2, "disagree": 0}, "on_each_pair's_order": {"disagree": 0}, "mean_difference": 0.195, "mean_absolute_difference_as_percent_of_the_mean_size": 46.4, "mean_absolute_difference_in_changes_between_members_as_percent_of_their_mean_size": 14.0}, "r²SCAN against HSE06": {"on_each_member's_sign": {"disagree": 0}, "on_each_pair's_order": {"disagree": 0}, "mean_difference": -0.22, "mean_absolute_difference_as_percent_of_the_mean_size": 52.4, "mean_absolute_difference_in_changes_between_members_as_percent_of_their_mean_size": 16.0}}}, {"quantity": "the mean of the two charges' relaxation energies, in eV", "methods_and_checks": ["DFT, in supercells of 120 to 224 sites, with the screened hybrid HSE06, r²SCAN with 1/ε∞ of exact exchange (DD-r²SCAN), the middle-range hybrid HISS and plain r²SCAN. Each has its own band edges and its own curves, along the line between the two charges' minima. A small v is a vacancy. These missed their lab check: 20 in HSE06, mostly in GaN, were too large by 0.17 eV on average (53% of their mean), as an offset and not a factor, though changes within a host were good to 28%."], "members": [{"member": "(+1/0)", "note": "HSE06's and r²SCAN's rest on an extended curve.", "HSE06": 0.34, "DD-r²SCAN": 0.35, "HISS": 0.45, "r²SCAN": 0.18}, {"member": "(0/-1)", "note": "Its own record has further notes. r²SCAN's rests on an extended curve.", "HSE06": 0.39, "DD-r²SCAN": 0.4, "HISS": 0.5, "r²SCAN": 0.29}], "agreement": {"margin": 0.03, "all methods": {"on_each_member's_sign": {"agree": 2, "disagree": 0}, "on_each_pair's_order": {"disagree": 0}}, "DD-r²SCAN against HSE06": {"on_each_member's_sign": {"agree": 2, "disagree": 0}, "on_each_pair's_order": {"disagree": 0}, "mean_difference": 0.01, "mean_absolute_difference_as_percent_of_the_mean_size": 2.7, "mean_absolute_difference_in_changes_between_members_as_percent_of_their_mean_size": 0.0}, "HISS against HSE06": {"on_each_member's_sign": {"agree": 2, "disagree": 0}, "on_each_pair's_order": {"disagree": 0}, "mean_difference": 0.11, "mean_absolute_difference_as_percent_of_the_mean_size": 30.1, "mean_absolute_difference_in_changes_between_members_as_percent_of_their_mean_size": 0.0}, "r²SCAN against HSE06": {"on_each_member's_sign": {"agree": 2, "disagree": 0}, "on_each_pair's_order": {"disagree": 0}, "mean_difference": -0.13, "mean_absolute_difference_as_percent_of_the_mean_size": 35.6, "mean_absolute_difference_in_changes_between_members_as_percent_of_their_mean_size": 120.0}}}, {"quantity": "the classical barrier to capturing an electron, in eV, where the level is in the gap and the curves give one under 2.5", "methods_and_checks": ["DFT, in supercells of 120 to 224 sites, with the screened hybrid HSE06, r²SCAN with 1/ε∞ of exact exchange (DD-r²SCAN), the middle-range hybrid HISS and plain r²SCAN. Each has its own band edges and its own curves, along the line between the two charges' minima. A small v is a vacancy. These missed their lab check: half of 16 in HSE06 were 0.12 to 2.3 eV where the measured activation energy is under 0.09, so a high one doesn't show that the real capture is slow."], "members": [{"member": "(+1/0)", "note": "HSE06's, DD-r²SCAN's and HISS's rest on an extended curve."}, {"member": "(0/-1)", "note": "Its own record has further notes."}]}, {"quantity": "the classical barrier to capturing a hole, in eV, where the level is in the gap and the curves give one under 2.5", "methods_and_checks": ["DFT, in supercells of 120 to 224 sites, with the screened hybrid HSE06, r²SCAN with 1/ε∞ of exact exchange (DD-r²SCAN), the middle-range hybrid HISS and plain r²SCAN. Each has its own band edges and its own curves, along the line between the two charges' minima. A small v is a vacancy. These missed their lab check: half of 16 in HSE06 were 0.12 to 2.3 eV where the measured activation energy is under 0.09, so a high one doesn't show that the real capture is slow."], "members": [{"member": "(+1/0)", "note": "HSE06's rests on an extended curve.", "HSE06": 0.02, "DD-r²SCAN": 0.0, "HISS": 0.0}, {"member": "(0/-1)", "note": "Its own record has further notes. HSE06's, DD-r²SCAN's, HISS's and r²SCAN's rest on an extended curve.", "HSE06": 0.08, "r²SCAN": 0.03}]}]}